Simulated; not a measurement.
{"formula": "La2Rh4Bi3", "space_group": "Cmce", "property": "optical response and colour of a metal", "method": {"name": "r²SCAN", "program": "dft", "known_error": "In our tests on 21 metals, its reflectance near 633 nm missed the measured one by 4 percentage points in the median, but by 19 to 28 in copper, TiN and AuAl₂, and in an earlier test by 38 in VN."}, "notes": ["The spectrum is that of independent particles, without local fields or spin–orbit coupling. The free electrons' damping isn't calculated, but taken as 0.1 eV. The transitions between bands are smeared by 0.1 eV, and their lifetimes, which would smooth peaks and dips, are left out.", "A reflectance is a flat surface's at normal incidence, and the colour is that of its mirror reflection in daylight. They and ε are means over polarisations. The film is free-standing and has that mean ε, and the sunlight is AM1.5G. The sphere is far smaller than the wavelength, and a value for a range is a mean over photon energy.", "r²SCAN misplaces the f levels of La, so the transitions from or to them are unreliable.", "The lowest plasmon is taken as the first energy at which ε₁ rises through zero with an ε₂ under 2, or under 5 if that zero is sharp. The strongest peak of energy loss can lie far higher. Over 8 eV ε₁ often grazes zero, so the plasmon can be many eV wide, and another zero could have counted. Its energy hasn't been tested against measurement."], "structure": {"cell": {"a": 6.388, "b": 16.88, "c": 7.358}, "sites": [["La", "8f", 0, 0.1016, 0.4257], ["Rh", "8e", 0.25, 0.4243, 0.25], ["Rh", "8f", 0, 0.1657, 0.018], ["Bi", "4a", 0, 0, 0], ["Bi", "8e", 0.25, 0.2599, 0.25]], "relaxed_in": "r²SCAN", "starting_structure": "a calculated one from the Alexandria database"}, "values": {"unscreened_plasma_energy_of_free_electrons_eV": 2.39, "least_unscreened_plasma_energy_over_polarisations_eV": 2.15, "polarisation_of_plasmon_and_onset": "along a", "lowest_plasmon_eV": 11.63, "interband_onset_eV": null, "reflectance_percent": {"450 nm": 48, "550 nm": 47, "633 nm": 50, "650 nm": 51}, "permittivity_at_633_nm": {"ε1": 2.7, "ε2": 18}, "interband_ε2": {"0.5 eV": 52, "0.75 eV": 48, "1 eV": 34, "1.25 eV": 30, "1.5 eV": 24, "2 eV": 18, "3 eV": 14, "5 eV": 10}, "colour_CIELAB": {"L*": 75, "a*": 2, "b*": 0, "C*": 2}, "sunlight_absorbed_by_an_opaque_piece_percent": 46, "daylight_through_a_10_nm_film_percent": 26, "width_of_hyperbolic_range_eV": 0.0, "absorption_of_a_small_sphere_in_water_um2_per_um3": {"400 to 700 nm": 14, "700 to 1350 nm": 5.2}, "mean_interband_ε2_from_800_to_2500_nm": 37}, "ground_state": {"method": "r²SCAN", "program": "dft", "energy_above_hull_meV_per_atom": 43, "magnetic_order": "none"}, "notes_on_the_results": {"notes": ["The free electrons' plasma energy is 2.39 eV (2.7 along a, 2.2 along b and 2.3 along c). The plasmon is given for light polarised along a, where the crystal conducts best. That polarisation's ε₁ first rises through zero at 0.43 eV, but with an ε₂ of 49 that is too damped to count as a plasmon. The lowest zero that is sharp, or has little loss, is the plasmon at 11.63 eV.", "For light polarised along a, the ε₂ of the transitions between bands is already over 1 at 0.3 eV, the lowest energy that is looked at, so no onset is given. A clear window, in which it stays under 1 just above the plasmon, is looked for only where the plasmon lies under 5 eV.", "The absorption of a small sphere of it in water has no strong, clear peak between 0.5 and 5 eV, but rises to 52 μm² per μm³ by 5 eV. The sphere's plasmon needs ε₁ near −3.5 and a small ε₂.", "From 0.51 eV to 1.12 eV, ε₁ is negative for one polarisation and positive for another, and that is the widest of several such stretches. But to count as hyperbolic it has to be larger in size than ε₂ in both, and no such range is 0.05 eV wide. Within that stretch it comes nearest at 0.96 eV, where ε is 5.8 + 35i along a, −4.5 + 36i along b and 8.2 + 38i along c."]}, "run_times": {"this_property": ["r²SCAN single point with independent-particle optics (18 atoms, 160 k-points, 80-point k-mesh for the optics, 336 bands, k·p interpolation between the k-points): 2.3 min on 16 vCPUs (Intel Xeon)."]}}